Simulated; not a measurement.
{"formula": "Co2NiIr2", "space_group": "P-1", "property": "plasma frequency and Fermi velocity", "method": {"name": "r²SCAN", "program": "The DFT code and BoltzTraP2 26.3.1", "known_error": "In our tests on 28 metals, its plasma frequencies missed the measured ones by 13% in the median and were mostly too high, most of all in the magnets Fe and FeSn, at 1.7 and 2.6 times the measured."}, "notes": ["BoltzTraP2 interpolated the bands from 6931 irreducible k-points. The sums over the Fermi surface are at 300 K, without spin–orbit coupling. The plasma frequency is Drude's, unscreened. All electrons are taken to have one mean free path λ, which isn't calculated. Correlations that make electrons heavier are left out.", "These are the figures of the magnetic order that is given, and can change much with that order.", "The remaining notes are on the crystal's structure and ground state.", "r²SCAN puts the magnetic metals Cr, Fe and Co too low in energy beside many of their compounds, so one that has been made can seem unstable, most of all where that element is among its competing phases.", "r²SCAN can give a metal moments that are too large, or that the real one lacks, and can choose the wrong order."], "structure": {"cell": {"a": 4.537, "b": 4.941, "c": 6.109, "alpha": 104.28, "beta": 111.12, "gamma": 90.16}, "sites": [["Co", "2i", 0.0179, 0.4538, 0.2034], ["Co", "2i", 0.3839, 0.3629, 0.6032], ["Ni", "2i", 0.4151, 0.2658, 0.0027], ["Ir", "2i", 0.1918, 0.9445, 0.1959], ["Ir", "2i", 0.2202, 0.8535, 0.6078]], "relaxed_in": "r²SCAN", "starting_structure": "a calculated one from the Alexandria database"}, "values": {"plasma_frequency_eV": 3.43, "rms_fermi_velocity_1e5_m_per_s": 2.38, "resistivity_times_mean_free_path_1e-16_ohm_m2": 11.1, "lowest_plasma_frequency_eV": 2.84, "highest_plasma_frequency_eV": 3.76, "resistivity_times_mean_free_path_along_best_axis_1e-16_ohm_m2": 9.07, "resistivity_times_mean_free_path_along_worst_axis_1e-16_ohm_m2": 15.0, "spin_polarisation_of_current_percent": 2}, "ground_state": {"method": "r²SCAN", "program": "dft", "energy_above_hull_meV_per_atom": 42, "magnetic_order": "ferromagnetic"}, "notes_on_the_results": {"notes": ["The plasma frequency is 3.76 eV at 9° from [01−1], 3.62 at 20° from [011] and 2.84 at 6° from a, with a root mean square of 3.43.", "The resistivity times λ is 9.07 × 10⁻¹⁶ Ω m² at 11° from [01−1], 10.9 at 18° from [011] and 15.0 at 4° from a, with a harmonic mean of 11.1.", "The mean plasma frequency is 2.45 eV for the majority spin and 2.39 eV for the minority spin, which add in squares. In these sums the two spins have 0.38 and 0.59 states per eV and atom, with root-mean-square velocities of 2.72 and 2.14 × 10⁵ m/s. With one relaxation time, the current's spin polarisation is 2%, in favour of the majority spin."]}, "run_times": {"this_property": ["r²SCAN single point with band energies, 30 runs (10 atoms, 768 k-points, spin-polarised): from 51 s (bands at 408 k-points) to 2.8 min (bands at 308 k-points) on 16 vCPUs, summing to 35 min.", "BoltzTraP2, band interpolation and Boltzmann transport, 3 runs (10 atoms, 17 bands): from 7 s (316 irreducible k-points) to 31 s (2,402 irreducible k-points) on 4 vCPUs (AMD EPYC), summing to 48 s.", "BoltzTraP2, band interpolation and Boltzmann transport (10 atoms, 17 bands, 6,931 irreducible k-points): 1.8 min on 32 vCPUs (AMD EPYC).", "Together these used 10 vCPU-hours."]}}